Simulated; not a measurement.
{"formula": "HfV2MoO6", "space_group": "R3", "property": "effective masses", "method": {"name": "r²SCAN+U without spin–orbit coupling or phonons, as the bare bands' conductivity masses, averaged over each edge's carriers at 300 K", "program": "Our DFT code and BoltzTraP2 26.3.1"}, "notes": ["A carrier's mass is the harmonic mean over directions.", "The distance to the next band is the least at one k-point, among the states within 0.1 eV of the edge.", "The moments are held in their order, which a real crystal may have lost at 300 K. Another order, even of nearly the same energy, can halve or double a heavy mass.", "Values are capped at 50 mₑ. A heavier mass is only rough, and the interpolation's noise can make it far too light.", "These masses can depend strongly on the U, and with the same U two codes differed by a quarter in one of our tests. Real carriers in such a crystal may hop as small polarons, which are left out.", "The remaining notes are on the crystal's structure and ground state.", "In r²SCAN+U, our DFT code puts Mo₂O₃, of which our lists have no measured sample, 0.2 eV per Mo below a mixture of Mo and MoO₂, with the metal at its fitted energy. VASP, whose U acts on other orbitals, puts it 0.1 eV above. So the energy of a reaction in which trivalent Mo changes its valence is unsure by a few tenths of an eV per Mo, which can bear on the energy above the hull.", "The gap in r²SCAN+U may be too narrow, but a U on Mo or W can also open a gap in a crystal that is really a metal.", "r²SCAN+U can choose the wrong magnetic order, or give one to a crystal that really has none."], "caution": "Some of these results are doubtful; see the notes after them.", "values": {"electron_mass_mₑ": "over 50", "electron_masses_by_direction_mₑ": {"in the ab plane": "over 50", "along c": "over 50"}, "electron_density_of_states_mass_mₑ": 31, "effective_density_of_conduction_states_at_300_K_per_cm3": 4.4e+21, "distance_to_the_next_conduction_band_of_its_spin_eV": 1.21, "hole_mass_mₑ": 26, "hole_masses_by_direction_mₑ": {"in the ab plane": 18, "along c": "over 50"}, "hole_density_of_states_mass_mₑ": 23, "effective_density_of_valence_states_at_300_K_per_cm3": 2.8e+21, "distance_to_the_next_valence_band_of_its_spin_eV": 0.0}, "structure": {"cell": {"a": 5.218, "c": 14.505}, "sites": [["Hf", "3a", 0, 0, 0], ["V", "3a", 0, 0, 0.198], ["V", "3a", 0, 0, 0.7017], ["Mo", "3a", 0, 0, 0.5042], ["O", "9b", 0.0013, 0.3029, 0.6045], ["O", "9b", 0.0321, 0.6807, 0.7655]], "relaxed_in": "r²SCAN+U (U = 1 eV on V and 2.7 eV on Mo)", "starting_structure": "a calculated one from the Alexandria database"}, "ground_state": {"method": "r²SCAN+U", "program": "our DFT code", "energy_above_hull_meV_per_atom": 65, "magnetic_order": "antiferromagnetic"}, "notes_on_the_results": {"notes": ["Electrons: 54 mₑ in the ab plane and 120 along c, with a harmonic mean of 66. Their density-of-states mass, with all bands and valleys, is 31.3 mₑ. At the edge's own wavevector, the next band of its spin lies 1.27 eV higher. Among the states within 0.1 eV of the edge, that vertical distance falls to about 1.21 eV.", "Holes: 17.6 mₑ in the ab plane and 270 along c, with a harmonic mean of 25.6. Their density-of-states mass, with all bands and valleys, is 23.4 mₑ. Two bands of one spin meet at the edge, to within 5 meV.", "The gap of these bands, 0.94 eV, is well under HSE06's, 1.95, but HSE06 can overstate the gaps of such compounds, so either may be the nearer.", "The magnetic cell is twice as large as the crystal's primitive cell. That folds the bands, so the next band can be the same one, brought from another wavevector.", "The remaining notes are on the crystal's structure and ground state.", "The crystal's relaxation began in space group P1 with 10 atoms in the primitive cell, and ended within 0.03 Å of the higher symmetry of space group R3.", "The lowest calculated mixture of competing phases rests on the fitted energy of Mo, with which that metal's compounds are usually off by 0.1 eV for each of its atoms, and seldom by over 0.3. Alloys and other metal-rich compounds of Mo are left out in r²SCAN+U, and one of them might lower the mixture."], "on_the_method": {"known_error": "We have no test on magnets or on bands as narrow as its electrons' and holes', whose masses depend strongly on the functional and the U, and whose real carriers often hop as small polarons."}}, "run_times": {"this_property": ["Our DFT code, r²SCAN+U single point with band energies, 5 runs (20 atoms, 196 k-points, spin-polarised): from 17 s (bands at 2 k-points) to 5.3 min (bands at 320 k-points) on 16 vCPUs, summing to 7.8 min.", "BoltzTraP2, band interpolation and Boltzmann transport (20 atoms, 8 bands, 71 irreducible k-points): 6 s on 4 vCPUs (AMD EPYC).", "Together these used 2.1 vCPU-hours."]}}